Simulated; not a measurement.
{"formula": "MoO3", "space_group": "Cmcm", "property": "surface energy and band edges", "of": {"face": "(1 1 1)", "termination": "half a plane of O, with O at 0.81 Å and O at 0.99 Å beneath it as cut"}, "method": {"name": "r²SCAN on a slab, with HSE06 for the band edges that are marked so", "program": "dft", "known_error": "In our tests on ten faces, ionisation energies were on average 0.4 eV off in HSE06 and 0.8 in r²SCAN, and up to 1.1 and 1.7 too low (MgO), and seven faces' affinities 0.3 and 0.4 eV off on average, and up to 0.9 and 1.2; the surface energy is untested."}, "notes": ["The cut leaves half of one plane on each side, and a face that ends in a whole plane can have very different values.", "The cut breaks 9.1 Mo–O (1.88 to 2.26 Å) bonds per nm², for the two new faces together.", "The slab is bare and stoichiometric. A learned potential (PET-OMat) chose its cut and starting positions, from which r²SCAN relaxed it, with its middle held. A reconstruction may have been missed.", "The remaining notes are on the crystal's structure and ground state.", "A crystal with this formula and space group has been made, but this one began from another, predicted structure, and needn't have the same arrangement of atoms.", "The gap in r²SCAN is typically 20 to 30% too narrow, by our tests."], "caution": "Some of these results are doubtful; see the notes after them.", "values": {"surface_energy_J_per_m2": 0.37, "ionisation_energy_eV": 8.21, "electron_affinity_eV": 6.34, "ionisation_energy_hse06_eV": 8.92, "electron_affinity_hse06_eV": 6.16, "gap_at_face_eV": 1.87, "tensile_surface_stress_averaged_over_directions_N_per_m": -0.4, "outer_atoms_move_out_from_slab_middle_A": {"O": -0.01}}, "measured": ["Measured on MoO3 (Pnma): electron affinity 6.4 eV.", "Measured on MoO3 (Pnma): ionisation energy 9.5 eV."], "structure": {"cell": {"a": 5.577, "b": 5.627, "c": 7.285}, "sites": [["Mo", "4c", 0, 0.0843, 0.25], ["O", "4a", 0, 0, 0], ["O", "8g", 0.2414, 0.2761, 0.25]], "relaxed_in": "r²SCAN", "starting_structure": "a guess, made by putting other elements into another crystal's structure, and relaxing or resizing it with learned potentials", "slab": {"atoms": 80, "thickness_A": 17.4, "surface_cell": {"a": 7.92, "b": 8.29, "gamma": 89.8}}}, "ground_state": {"method": "r²SCAN", "program": "dft", "energy_above_hull_meV_per_atom": 5, "magnetic_order": "none"}, "notes_on_the_results": {"notes": ["Relaxing moves O atoms by up to 1.8 Å, so the values are of a face that has rearranged, and may no longer end as it was cut.", "The surface stress isn't converged with thickness: a thinner slab gives 0.2 N/m.", "The remaining notes are on the crystal's structure and ground state.", "The crystal lies 5 meV per atom above another structure of this formula, one built by analogy with a form of WO₃, in space group P-1."]}, "run_times": {"this_property": ["The learned potential PET-OMat, first guess at the structure, which DFT may not use (8 atoms): 10 s on 4 vCPUs (AMD EPYC).", "The learned potential PET-OMat, screening and relaxations of candidate slabs, 3 runs (at most 128 atoms): from 98 s (1 face) to 6.3 min (12 faces) on 16 vCPUs (Intel Xeon), summing to 10 min.", "r²SCAN relaxation in a fixed cell, 6 runs (cell with vacuum): from 11 s (24 atoms, 15 k-points, 6 steps) to 45 s (80 atoms, 6 k-points, 9 steps) on 16 vCPUs (AMD EPYC), summing to 2.4 min.", "r²SCAN single point, 7 runs: from 6 s (8 atoms, 126 k-points) to 30 s (32 atoms, 12 k-points, cell with vacuum) on 4 vCPUs (AMD EPYC), summing to 2.0 min.", "r²SCAN single point, 5 runs (cell with vacuum): from 6 s (48 atoms, 4 k-points) to 24 s (80 atoms, 9 k-points) on 16 vCPUs (AMD EPYC), summing to 74 s.", "r²SCAN single point with band energies, 3 runs (cell with vacuum): from 25 s (40 atoms, 18 k-points, bands at 26 k-points) to 56 s (80 atoms, 9 k-points, bands at 20 k-points) on 16 vCPUs (AMD EPYC), summing to 1.9 min.", "r²SCAN single point with band energies, 2 runs (8 atoms, bands at 1 k-point): 2 s (72 k-points) and 2 s (64 k-points) on 4 vCPUs (AMD EPYC).", "HSE06 single point with band energies (8 atoms, 72 k-points, bands at 2 k-points): 8 s on 16 vCPUs (AMD EPYC).", "HSE06 single point, 3 runs (cell with vacuum): from 23 s (32 atoms, 6 k-points) to 57 s (48 atoms, 4 k-points) on 16 vCPUs (AMD EPYC), summing to 1.8 min.", "Together these used 4.8 vCPU-hours.", "These runs were for 3 cuts of its faces together."]}}